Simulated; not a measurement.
{"formula": "PrCdAsO", "space_group": "P4/nmm", "property": "electric field gradients and quadrupole couplings", "method": {"name": "r²SCAN", "program": "our DFT code", "known_error": "In our tests on 74 crystals, 83 quadrupole couplings of various elements lay typically 10% from the measured ones, and within 25% four times in five, though small ones can be far off."}, "notes": ["The gradients are for atoms at rest. Vzz is the tensor's principal value of largest size. A coupling is the size of eQVzz/h, for the isotope's tabulated quadrupole moment Q (Stone, IAEA, INDC(NDS)-0833, 2021).", "Any hyperfine field from the 4f moments of Pr is left out.", "The remaining notes are on the crystal's structure and ground state.", "Pr is calculated as trivalent, with its 4f electrons held in the core, so their moment and levels are left out. Its PAW file is pslibrary's, regenerated with an added f projector that was set by agreement with VASP.", "Pr's filled 4f level can really lie above the anions' bands, and narrow the gap greatly.", "The gap in r²SCAN is typically 20 to 30% too narrow, by our tests."], "values": {"sites": {"Pr": {"Vzz_1e21_V_per_m2": null}, "Cd": {"Vzz_1e21_V_per_m2": -2.25, "asymmetry": 0.0}, "As": {"Vzz_1e21_V_per_m2": 5.56, "asymmetry": 0.0, "Vzz_axis": "along c", "isotope": "75As", "quadrupole_coupling_size_MHz": 41.8, "highest_NQR_line_MHz": 20.9}, "O": {"Vzz_1e21_V_per_m2": -0.112, "asymmetry": 0.0, "isotope": "17O", "quadrupole_coupling_size_MHz": 0.069, "highest_NQR_line_MHz": 0.021}}}, "structure": {"origin_choice": 2, "cell": {"a": 4.201, "c": 9.302}, "sites": [["Pr", "2c", 0.25, 0.25, 0.3772], ["Cd", "2a", 0.75, 0.25, 0], ["As", "2c", 0.25, 0.25, 0.8074], ["O", "2b", 0.75, 0.25, 0.5]], "relaxed_in": "r²SCAN", "starting_structure": "a calculated one, made by putting other elements into a structure from the Materials Project or the Crystallography Open Database and relaxing it with the learned potential PET-OMat"}, "ground_state": {"method": "r²SCAN", "program": "our DFT code", "energy_above_hull_meV_per_atom": 0, "magnetic_order_without_4f_moments": "none"}, "notes_on_the_results": {"notes": ["In 10²¹ V/m², Vzz comes out as +13.7 (asymmetry 0.00) at Pr. That isn't given as a value, since the 4f electrons are frozen as a round shell, which leaves out their own gradient.", "By Löwdin's projections, As's p orbital along the axis of Vzz holds 1.44 electrons, and the two across it 1.50 each on average. These counts move charge from anions to cations, so they compare only between sites with like neighbours, and to about 0.03 electron. In our tests an imbalance of under 0.2 electron followed the gradient poorly."]}, "run_times": {"this_property": ["Our DFT code, r²SCAN single point with electric field gradients (8 atoms, 256 k-points): 16 s on 4 vCPUs (Intel Xeon).", "Our DFT code, r²SCAN single point (8 atoms, 256 k-points): 16 s on 4 vCPUs (Intel Xeon).", "Together these used 2.1 vCPU-minutes."]}}